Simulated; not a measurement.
{"material": "amorphous Ta₀.₉Si₀.₁O₂.₄₅ on Ge", "family": "amorphous insulators on silicon, germanium and other cubic channels", "design": {"channel": "Ge", "host": "Ta", "guest": "Si", "share": 0.1, "nitrogen": 0}, "what": "one periodic stack of amorphous Ta₀.₉Si₀.₁O₂.₄₅ and Ge(001), with two interfaces", "formula": "Ta32Ge88O104Si4", "method": "A stack is periodic, with two abrupt interfaces on Ge(001), and has no native oxide, interlayer, hydrogen or fixed charge. The insulator has just enough extra anions to take the electrons of the faces' cut bonds. The insulator was melted and quenched between the faces by the learned potential PET-MAD, with every mass set to 25 u, under restraints that keep the channel whole, its back bonds free of anions, the anions apart and the film unpolarised. Then r²SCAN relaxed it for up to about eight steps at one k-point, with the channel's inner planes held, and lined up the two sides by the potentials at their atoms. The insulator's edges are medians over 6 cells of the glass alone, which PET-MAD quenched and r²SCAN relaxed. They are from PBE0 with 1/ε∞ of exact exchange, in one snapshot of PET-MAD's zero-point and 300 K vibrations. The channel's edges are HSE06's at r²SCAN's lattice, with the valence edge raised as spin–orbit coupling raises r²SCAN's. The code is our DFT code, but for the channel's lattice and spin–orbit shift and the glass's ε∞, which are VASP's.", "check_against_measurements": {"summary": "This method failed its check, against internal photoemission from one group on 12 channels and photoemission from seven groups on silicon. Between channels, a change in the insulator's conduction edge over the channel's valence edge was 0.68 eV off (root mean square), where 0.5 was allowed and predicting no change gives 0.70. A change of insulator was 0.69 eV off for electrons, against 0.64, and 0.87 for holes, against 0.92. Without silica, both were about twice as far off as predicting no change. Against internal photoemission, the conduction edges of insulators other than silica lay 0.5 eV too low on silicon, on average, and 0.5 eV too high on germanium. Barriers for holes were 0.7 eV too high on average, and Al₂O₃'s and HfO₂'s on silicon 0.9 to 2.3 eV too high. Nine of the alloy channels weren't compared, SiGe among them. The channel's gap, which the barrier for electrons subtracts, is unchecked, as are the density, the permittivity and the bonds.", "properties": {}}, "caveats": ["The potential feels no long-range field, and it sets where the ions near the interface end up, and so the interface's dipole. Melting eight pairs again in r²SCAN moved their mean barriers by up to 0.7 eV, and the standard errors leave that out.", "A stack has a gap if r²SCAN gives it over 0.3 eV at its one k-point. The others are averaged in, and the mean is unsound if they are the majority.", "By our own rule, a cell is partly crystallised if its cations' strongest Bragg peak is over half a perfect crystal's. Glassy ones have 0.15 to 0.4 of it, and some lie between.", "The hybrid's gaps of these glasses can miss those of real films by about 2 eV either way. Silica's is 9.9 eV against a measured 8.9 (Afanas'ev and Stesmans, 2000)."], "this_stack": {"electron_barrier_ev": 1.584, "hole_barrier_ev": 3.586, "r2scan_gap_at_one_k_point_ev": 0.934}, "mean_of_all_stacks": {"electron_barrier_ev": 1.651, "hole_barrier_ev": 3.52, "percent_with_a_gap": 100.0}, "partly_crystallised": false, "strongest_bragg_peak_of_the_cations": 0.209, "mean_atom_of_the_channel_faces": {"bonds_to_insulator_anions": 2.062, "bonds_to_insulator_cations": 0.0, "bonds_along_the_face": 0.0, "share_with_under_four_bonds": 0.0}, "largest_force_left_ev_angstrom": 0.094, "quench_ps": 13.8, "structure_from_learned_potential": {"lattice_angstrom": [[11.361, 0.0, 0.0], [0.0, 11.361, 0.0], [0.0, 0.0, 33.472]], "sites_fractional": [["Ge", 0.9801, 0.9819, 0.422], ["Ge", 0.2721, 0.2731, 0.4236], ["Ge", 0.0276, 0.5279, 0.4264], ["Ge", 0.2468, 0.7275, 0.4221], ["Ge", 0.5232, 0.0181, 0.4228], ["Ge", 0.7369, 0.2277, 0.4264], ["Ge", 0.4822, 0.4828, 0.427], ["Ge", 0.7803, 0.7719, 0.4145], ["Ge", 0.125, 0.3785, 0.3836], ["Ge", 0.3788, 0.1281, 0.3824], ["Ge", 0.1314, 0.8742, 0.384], ["Ge", 0.3794, 0.6167, 0.3803], ["Ge", 0.6292, 0.3761, 0.3857], ["Ge", 0.8746, 0.1243, 0.3813], ["Ge", 0.6254, 0.8772, 0.3794], ["Ge", 0.8894, 0.6239, 0.3789], ["Ge", 0.0008, 0.252, 0.3411], ["Ge", 0.2518, 0.0017, 0.3412], ["Ge", 0.0083, 0.7551, 0.3385], ["Ge", 0.2492, 0.4979, 0.3391], ["Ge", 0.5043, 0.2539, 0.3406], ["Ge", 0.7503, 0.0025, 0.3383], ["Ge", 0.4997, 0.7485, 0.3398], ["Ge", 0.7517, 0.4997, 0.3412], ["Ge", 0.125, 0.125, 0.297], ["Ge", 0.375, 0.375, 0.297], ["Ge", 0.125, 0.625, 0.297], ["Ge", 0.375, 0.875, 0.297], ["Ge", 0.625, 0.125, 0.297], ["Ge", 0.875, 0.375, 0.297], ["Ge", 0.625, 0.625, 0.297], ["Ge", 0.875, 0.875, 0.297], ["Ge", 0.0, 0.0, 0.2546], ["Ge", 0.25, 0.25, 0.2546], ["Ge", 0.0, 0.5, 0.2546], ["Ge", 0.25, 0.75, 0.2546], ["Ge", 0.5, 0.0, 0.2546], ["Ge", 0.75, 0.25, 0.2546], ["Ge", 0.5, 0.5, 0.2546], ["Ge", 0.75, 0.75, 0.2546], ["Ge", 0.125, 0.375, 0.2121], ["Ge", 0.375, 0.125, 0.2121], ["Ge", 0.125, 0.875, 0.2121], ["Ge", 0.375, 0.625, 0.2121], ["Ge", 0.625, 0.375, 0.2121], ["Ge", 0.875, 0.125, 0.2121], ["Ge", 0.625, 0.875, 0.2121], ["Ge", 0.875, 0.625, 0.2121], ["Ge", 0.0, 0.25, 0.1697], ["Ge", 0.25, 0.0, 0.1697], ["Ge", 0.0, 0.75, 0.1697], ["Ge", 0.25, 0.5, 0.1697], ["Ge", 0.5, 0.25, 0.1697], ["Ge", 0.75, 0.0, 0.1697], ["Ge", 0.5, 0.75, 0.1697], ["Ge", 0.75, 0.5, 0.1697], ["Ge", 0.125, 0.125, 0.1273], ["Ge", 0.375, 0.375, 0.1273], ["Ge", 0.125, 0.625, 0.1273], ["Ge", 0.375, 0.875, 0.1273], ["Ge", 0.625, 0.125, 0.1273], ["Ge", 0.875, 0.375, 0.1273], ["Ge", 0.625, 0.625, 0.1273], ["Ge", 0.875, 0.875, 0.1273], ["Ge", 0.9918, 0.01, 0.0845], ["Ge", 0.2469, 0.2535, 0.0819], ["Ge", 0.0069, 0.4912, 0.0834], ["Ge", 0.2509, 0.7562, 0.0832], ["Ge", 0.4936, 0.0006, 0.0844], ["Ge", 0.748, 0.2582, 0.0831], ["Ge", 0.4896, 0.5105, 0.0837], ["Ge", 0.7543, 0.7483, 0.086], ["Ge", 0.1221, 0.3684, 0.0343], ["Ge", 0.3603, 0.1148, 0.0394], ["Ge", 0.1168, 0.8847, 0.0449], ["Ge", 0.3771, 0.6412, 0.0365], ["Ge", 0.6125, 0.383, 0.0435], ["Ge", 0.8809, 0.1437, 0.0385], ["Ge", 0.6312, 0.8789, 0.0471], ["Ge", 0.8742, 0.6168, 0.045], ["Ge", 0.9992, 0.2284, 0.9782], ["Ge", 0.2027, 0.0187, 0.9944], ["Ge", 0.017, 0.7315, 0.0076], ["Ge", 0.2335, 0.5323, 0.9933], ["Ge", 0.5065, 0.2331, 0.0045], ["Ge", 0.7265, 0.0292, 0.0066], ["Ge", 0.538, 0.7522, 0.9978], ["Ge", 0.7228, 0.5224, 0.0026], ["O", 0.8628, 0.7194, 0.7728], ["Ta", 0.7599, 0.6938, 0.5105], ["O", 0.874, 0.8758, 0.4382], ["Ta", 0.5409, 0.5115, 0.5306], ["O", 0.935, 0.8089, 0.7071], ["Ta", 0.9222, 0.7564, 0.9146], ["O", 0.5047, 0.3836, 0.6583], ["Ta", 0.9914, 0.2183, 0.574], ["O", 0.7435, 0.7626, 0.9163], ["O", 0.9255, 0.1592, 0.9348], ["O", 0.638, 0.3102, 0.8903], ["Ta", 0.616, 0.2781, 0.7579], ["O", 0.126, 0.5681, 0.5272], ["O", 0.6303, 0.1198, 0.4399], ["Ta", 0.5107, 0.0063, 0.7144], ["O", 0.5424, 0.8844, 0.7507], ["Si", 0.3106, 0.7429, 0.8207], ["O", 0.7531, 0.9024, 0.8033], ["O", 0.1332, 0.1462, 0.9737], ["Ta", 0.3857, 0.5633, 0.8978], ["O", 0.9698, 0.9235, 0.8984], ["O", 0.272, 0.3252, 0.6733], ["O", 0.2119, 0.9445, 0.4674], ["O", 0.3781, 0.5409, 0.5414], ["Ta", 0.6201, 0.9521, 0.5465], ["O", 0.7263, 0.691, 0.4564], ["O", 0.9706, 0.4841, 0.4724], ["Ta", 0.2466, 0.6348, 0.5542], ["Ta", 0.1112, 0.2747, 0.6551], ["O", 0.8485, 0.7454, 0.8524], ["O", 0.5304, 0.8488, 0.9555], ["O", 0.5137, 0.1485, 0.7432], ["Ta", 0.3489, 0.8937, 0.4996], ["O", 0.4921, 0.3789, 0.7395], ["O", 0.3564, 0.5827, 0.6921], ["O", 0.5894, 0.3549, 0.5175], ["O", 0.6281, 0.6317, 0.9821], ["O", 0.67, 0.9566, 0.5985], ["O", 0.9948, 0.0953, 0.8397], ["O", 0.4182, 0.4034, 0.8864], ["Ta", 0.3851, 0.4189, 0.6972], ["O", 0.2389, 0.0539, 0.8101], ["Ta", 0.2182, 0.831, 0.9051], ["O", 0.7287, 0.3214, 0.5769], ["O", 0.757, 0.4459, 0.6492], ["O", 0.9865, 0.884, 0.8048], ["O", 0.2062, 0.8103, 0.8444], ["O", 0.3013, 0.5164, 0.945], ["Ta", 0.9788, 0.8838, 0.6613], ["Si", 0.8632, 0.8106, 0.8092], ["O", 0.8076, 0.1934, 0.8539], ["O", 0.8559, 0.9886, 0.648], ["O", 0.0779, 0.1031, 0.544], ["O", 0.4551, 0.2773, 0.956], ["Si", 0.8956, 0.4502, 0.9345], ["O", 0.2951, 0.7063, 0.7738], ["O", 0.0053, 0.1349, 0.7669], ["O", 0.2644, 0.7876, 0.538], ["Ta", 0.2316, 0.6069, 0.7334], ["O", 0.0817, 0.6093, 0.7649], ["O", 0.3912, 0.1865, 0.8608], ["O", 0.3329, 0.7269, 0.9159], ["O", 0.4783, 0.8796, 0.5421], ["O", 0.4775, 0.9569, 0.4679], ["O", 0.3383, 0.76, 0.4626], ["O", 0.3034, 0.0398, 0.5243], ["O", 0.0853, 0.7308, 0.9043], ["Ta", 0.6385, 0.3688, 0.6228], ["O", 0.5241, 0.5395, 0.4732], ["O", 0.6588, 0.1978, 0.6375], ["O", 0.9216, 0.5756, 0.6768], ["O", 0.2052, 0.9186, 0.9535], ["O", 0.8745, 0.3877, 0.8918], ["Ta", 0.0469, 0.5949, 0.6335], ["O", 0.3756, 0.376, 0.4417], ["O", 0.9859, 0.767, 0.6252], ["O", 0.9831, 0.3605, 0.5462], ["Ta", 0.1615, 0.0839, 0.496], ["O", 0.0968, 0.4433, 0.6426], ["O", 0.1384, 0.6289, 0.4409], ["O", 0.9636, 0.5609, 0.5874], ["O", 0.3422, 0.6213, 0.8458], ["O", 0.1389, 0.9288, 0.6663], ["Ta", 0.5869, 0.8753, 0.8068], ["O", 0.7491, 0.1624, 0.773], ["Ta", 0.6252, 0.9437, 0.9196], ["Ta", 0.7543, 0.3722, 0.8529], ["Ta", 0.8519, 0.4205, 0.6972], ["Ta", 0.6692, 0.6876, 0.8711], ["O", 0.6337, 0.3405, 0.8087], ["Ta", 0.898, 0.069, 0.8894], ["Ta", 0.3741, 0.0321, 0.8418], ["O", 0.7751, 0.4417, 0.961], ["O", 0.564, 0.4728, 0.5868], ["O", 0.1256, 0.6434, 0.9835], ["O", 0.118, 0.6559, 0.6929], ["O", 1.0, 0.3759, 0.9571], ["O", 0.0183, 0.0616, 0.4646], ["O", 0.6152, 0.7109, 0.8167], ["O", 0.9512, 0.226, 0.6283], ["O", 0.1966, 0.6392, 0.607], ["O", 0.873, 0.3567, 0.8074], ["Ta", 0.9538, 0.5219, 0.5289], ["O", 0.3211, 0.9652, 0.8878], ["O", 0.5879, 0.8516, 0.8709], ["Ta", 0.9575, 0.6495, 0.7323], ["O", 0.7475, 0.9691, 0.9588], ["O", 0.2137, 0.22, 0.4693], ["O", 0.9383, 0.8008, 0.9681], ["O", 0.9182, 0.5889, 0.9255], ["O", 0.539, 0.0827, 0.9117], ["O", 0.151, 0.239, 0.6026], ["O", 0.6126, 0.6615, 0.5375], ["Ta", 0.0845, 0.0119, 0.7925], ["Ta", 0.69, 0.043, 0.6496], ["O", 0.622, 0.137, 0.9909], ["O", 0.5415, 0.6149, 0.8998], ["O", 0.1462, 0.1393, 0.6885], ["O", 0.7838, 0.2664, 0.4752], ["O", 0.724, 0.3295, 0.7187], ["O", 0.341, 0.004, 0.7062], ["O", 0.7533, 0.999, 0.8846], ["O", 0.8505, 0.156, 0.5491], ["O", 0.4087, 0.8498, 0.819], ["O", 0.7838, 0.5236, 0.5234], ["O", 0.7234, 0.5338, 0.8562], ["O", 0.5315, 0.0306, 0.8207], ["O", 0.5294, 0.9856, 0.6579], ["O", 0.9822, 0.328, 0.6968], ["Si", 0.1993, 0.0133, 0.7007], ["Ta", 0.8809, 0.1958, 0.802], ["O", 0.9219, 0.6949, 0.5195], ["Ta", 0.7159, 0.2424, 0.5272], ["O", 0.1436, 0.9619, 0.7426], ["O", 0.2591, 0.4508, 0.7418], ["O", 0.7321, 0.8619, 0.5205], ["Ta", 0.4906, 0.2534, 0.902], ["O", 0.6833, 0.0354, 0.7053], ["O", 0.8607, 0.5133, 0.7432], ["O", 0.6141, 0.1106, 0.5299]]}, "structure_after_r2scan": {"lattice_angstrom": [[11.361, 0.0, 0.0], [0.0, 11.361, 0.0], [0.0, 0.0, 33.472]], "sites_fractional": [["Ge", 0.9768, 0.9756, 0.421], ["Ge", 0.2729, 0.2731, 0.4227], ["Ge", 0.03, 0.5265, 0.4243], ["Ge", 0.2438, 0.7255, 0.4204], ["Ge", 0.5264, 0.013, 0.4269], ["Ge", 0.7354, 0.2272, 0.4254], ["Ge", 0.4792, 0.4822, 0.4259], ["Ge", 0.779, 0.7688, 0.4145], ["Ge", 0.1261, 0.3759, 0.3828], ["Ge", 0.3797, 0.1216, 0.3853], ["Ge", 0.1305, 0.8733, 0.3838], ["Ge", 0.3787, 0.6166, 0.3797], ["Ge", 0.6278, 0.3755, 0.386], ["Ge", 0.8742, 0.1228, 0.3816], ["Ge", 0.6239, 0.8753, 0.381], ["Ge", 0.8882, 0.6227, 0.379], ["Ge", 1.0, 0.2505, 0.3402], ["Ge", 0.2518, 0.0011, 0.341], ["Ge", 0.0073, 0.754, 0.3381], ["Ge", 0.2489, 0.4973, 0.3382], ["Ge", 0.5024, 0.2506, 0.3412], ["Ge", 0.7482, 0.001, 0.3385], ["Ge", 0.4998, 0.7488, 0.3392], ["Ge", 0.7506, 0.4986, 0.3406], ["Ge", 0.125, 0.125, 0.297], ["Ge", 0.375, 0.375, 0.297], ["Ge", 0.125, 0.625, 0.297], ["Ge", 0.375, 0.875, 0.297], ["Ge", 0.625, 0.125, 0.297], ["Ge", 0.875, 0.375, 0.297], ["Ge", 0.625, 0.625, 0.297], ["Ge", 0.875, 0.875, 0.297], ["Ge", 0.0, 0.0, 0.2546], ["Ge", 0.25, 0.25, 0.2546], ["Ge", 0.0, 0.5, 0.2546], ["Ge", 0.25, 0.75, 0.2546], ["Ge", 0.5, 0.0, 0.2546], ["Ge", 0.75, 0.25, 0.2546], ["Ge", 0.5, 0.5, 0.2546], ["Ge", 0.75, 0.75, 0.2546], ["Ge", 0.125, 0.375, 0.2121], ["Ge", 0.375, 0.125, 0.2121], ["Ge", 0.125, 0.875, 0.2121], ["Ge", 0.375, 0.625, 0.2121], ["Ge", 0.625, 0.375, 0.2121], ["Ge", 0.875, 0.125, 0.2121], ["Ge", 0.625, 0.875, 0.2121], ["Ge", 0.875, 0.625, 0.2121], ["Ge", 0.0, 0.25, 0.1697], ["Ge", 0.25, 0.0, 0.1697], ["Ge", 0.0, 0.75, 0.1697], ["Ge", 0.25, 0.5, 0.1697], ["Ge", 0.5, 0.25, 0.1697], ["Ge", 0.75, 0.0, 0.1697], ["Ge", 0.5, 0.75, 0.1697], ["Ge", 0.75, 0.5, 0.1697], ["Ge", 0.125, 0.125, 0.1273], ["Ge", 0.375, 0.375, 0.1273], ["Ge", 0.125, 0.625, 0.1273], ["Ge", 0.375, 0.875, 0.1273], ["Ge", 0.625, 0.125, 0.1273], ["Ge", 0.875, 0.375, 0.1273], ["Ge", 0.625, 0.625, 0.1273], ["Ge", 0.875, 0.875, 0.1273], ["Ge", 0.9935, 0.0074, 0.0849], ["Ge", 0.2457, 0.2519, 0.0819], ["Ge", 0.0077, 0.4884, 0.0837], ["Ge", 0.2517, 0.7539, 0.0839], ["Ge", 0.4932, 0.9995, 0.0853], ["Ge", 0.7504, 0.2539, 0.0835], ["Ge", 0.4917, 0.5077, 0.0846], ["Ge", 0.7552, 0.746, 0.0867], ["Ge", 0.1165, 0.3611, 0.0337], ["Ge", 0.3595, 0.1104, 0.0397], ["Ge", 0.1148, 0.8776, 0.0451], ["Ge", 0.3749, 0.6345, 0.038], ["Ge", 0.6129, 0.3772, 0.0446], ["Ge", 0.8787, 0.1342, 0.038], ["Ge", 0.626, 0.872, 0.0486], ["Ge", 0.8721, 0.6111, 0.0453], ["Ge", 0.9976, 0.2163, 0.9794], ["Ge", 0.2025, 0.0082, 0.9951], ["Ge", 0.0147, 0.7233, 0.0083], ["Ge", 0.2313, 0.5242, 0.9969], ["Ge", 0.5078, 0.2268, 0.0062], ["Ge", 0.7214, 0.0196, 0.0088], ["Ge", 0.5342, 0.7419, 0.0007], ["Ge", 0.7223, 0.5137, 0.0035], ["O", 0.8487, 0.6991, 0.773], ["Ta", 0.7519, 0.6861, 0.5104], ["O", 0.8718, 0.8716, 0.4391], ["Ta", 0.5228, 0.5088, 0.5297], ["O", 0.9247, 0.7964, 0.7096], ["Ta", 0.9196, 0.736, 0.9139], ["O", 0.4902, 0.3805, 0.6581], ["Ta", 0.9829, 0.2064, 0.5701], ["O", 0.7421, 0.737, 0.9175], ["O", 0.9255, 0.1365, 0.9359], ["O", 0.6253, 0.29, 0.8876], ["Ta", 0.5986, 0.2364, 0.7553], ["O", 0.1157, 0.5669, 0.5273], ["O", 0.6327, 0.1182, 0.4412], ["Ta", 0.4855, 0.9936, 0.7188], ["O", 0.5412, 0.8781, 0.7538], ["Si", 0.3054, 0.7287, 0.822], ["O", 0.751, 0.8857, 0.8062], ["O", 0.1341, 0.1367, 0.9756], ["Ta", 0.3797, 0.5504, 0.9001], ["O", 0.9628, 0.9039, 0.8976], ["O", 0.2565, 0.3149, 0.6727], ["O", 0.2345, 0.9631, 0.4604], ["O", 0.3639, 0.5523, 0.5427], ["Ta", 0.6015, 0.9506, 0.5412], ["O", 0.7198, 0.6893, 0.4564], ["O", 0.9719, 0.4793, 0.4704], ["Ta", 0.2297, 0.6413, 0.5546], ["Ta", 0.0961, 0.2648, 0.6524], ["O", 0.8442, 0.7233, 0.8526], ["O", 0.5204, 0.8342, 0.9575], ["O", 0.4752, 0.1115, 0.7591], ["Ta", 0.3442, 0.8905, 0.4995], ["O", 0.4732, 0.3362, 0.737], ["O", 0.3457, 0.5692, 0.6953], ["O", 0.5763, 0.354, 0.515], ["O", 0.6257, 0.6235, 0.9849], ["O", 0.6437, 0.9672, 0.5949], ["O", 0.9841, 0.0714, 0.8389], ["O", 0.4054, 0.3895, 0.8885], ["Ta", 0.3715, 0.4029, 0.6973], ["O", 0.2301, 0.0354, 0.811], ["Ta", 0.2124, 0.8175, 0.906], ["O", 0.7192, 0.3214, 0.5746], ["O", 0.7371, 0.4282, 0.6484], ["O", 0.9836, 0.8589, 0.8038], ["O", 0.2007, 0.7961, 0.8454], ["O", 0.303, 0.5072, 0.949], ["Ta", 0.9506, 0.8757, 0.6639], ["Si", 0.8585, 0.7892, 0.8094], ["O", 0.7982, 0.1707, 0.8533], ["O", 0.8147, 0.9783, 0.6575], ["O", 0.0739, 0.0976, 0.5412], ["O", 0.4541, 0.2689, 0.9577], ["Si", 0.8867, 0.4314, 0.9329], ["O", 0.2852, 0.6904, 0.7756], ["O", 0.9969, 0.1133, 0.7671], ["O", 0.2431, 0.7923, 0.5352], ["Ta", 0.2189, 0.5903, 0.7353], ["O", 0.0692, 0.5947, 0.7669], ["O", 0.3784, 0.1711, 0.8632], ["O", 0.3276, 0.7154, 0.9177], ["O", 0.4638, 0.8681, 0.5443], ["O", 0.4953, 0.952, 0.4756], ["O", 0.3341, 0.7623, 0.4616], ["O", 0.2939, 0.0326, 0.5258], ["O", 0.0838, 0.7123, 0.9048], ["Ta", 0.6183, 0.3549, 0.62], ["O", 0.5115, 0.5429, 0.473], ["O", 0.617, 0.1843, 0.6288], ["O", 0.9026, 0.5634, 0.6764], ["O", 0.1976, 0.9085, 0.9536], ["O", 0.8565, 0.3661, 0.8911], ["Ta", 0.0256, 0.5853, 0.6325], ["O", 0.3734, 0.3765, 0.4417], ["O", 0.9544, 0.7573, 0.6287], ["O", 0.9781, 0.3547, 0.545], ["Ta", 0.1635, 0.0854, 0.4929], ["O", 0.0789, 0.4344, 0.6424], ["O", 0.1362, 0.6294, 0.441], ["O", 0.9473, 0.5515, 0.5865], ["O", 0.3399, 0.6098, 0.8477], ["O", 0.1116, 0.9187, 0.6659], ["Ta", 0.5842, 0.8611, 0.8103], ["O", 0.7389, 0.1282, 0.7718], ["Ta", 0.614, 0.9305, 0.9222], ["Ta", 0.7418, 0.3508, 0.85], ["Ta", 0.8309, 0.4034, 0.6963], ["Ta", 0.6642, 0.6672, 0.8727], ["O", 0.6245, 0.3071, 0.8049], ["Ta", 0.8912, 0.051, 0.8901], ["Ta", 0.3687, 0.0185, 0.8424], ["O", 0.7697, 0.4322, 0.9612], ["O", 0.5373, 0.4548, 0.5849], ["O", 0.1249, 0.6356, 0.9856], ["O", 0.1024, 0.6366, 0.6949], ["O", 0.9921, 0.3582, 0.9548], ["O", 0.0211, 0.0496, 0.4644], ["O", 0.6082, 0.6963, 0.8187], ["O", 0.9462, 0.1941, 0.6249], ["O", 0.1727, 0.6416, 0.6072], ["O", 0.8611, 0.3314, 0.8059], ["Ta", 0.9472, 0.5121, 0.5257], ["O", 0.3184, 0.95, 0.888], ["O", 0.5854, 0.8302, 0.874], ["Ta", 0.9466, 0.6299, 0.7326], ["O", 0.734, 0.9508, 0.9618], ["O", 0.2106, 0.2263, 0.4694], ["O", 0.9337, 0.7816, 0.9672], ["O", 0.9171, 0.5677, 0.9229], ["O", 0.5285, 0.0691, 0.9155], ["O", 0.1424, 0.2413, 0.6004], ["O", 0.6095, 0.646, 0.54], ["Ta", 0.0782, 0.9912, 0.7926], ["Ta", 0.6582, 0.0344, 0.6481], ["O", 0.6251, 0.1337, 0.9927], ["O", 0.5368, 0.5962, 0.9025], ["O", 0.1334, 0.1299, 0.6869], ["O", 0.7799, 0.2718, 0.4741], ["O", 0.7105, 0.3133, 0.7206], ["O", 0.3244, 0.9913, 0.7008], ["O", 0.7452, 0.9833, 0.8882], ["O", 0.8403, 0.1537, 0.5458], ["O", 0.4041, 0.8356, 0.8196], ["O", 0.7799, 0.5137, 0.5189], ["O", 0.7096, 0.5115, 0.8544], ["O", 0.533, 0.0122, 0.8288], ["O", 0.5429, 0.9302, 0.667], ["O", 0.9585, 0.3085, 0.6918], ["Si", 0.1811, 0.0021, 0.6985], ["Ta", 0.8683, 0.1695, 0.801], ["O", 0.9121, 0.6883, 0.5203], ["Ta", 0.7044, 0.2444, 0.5246], ["O", 0.1371, 0.9494, 0.7416], ["O", 0.2453, 0.4346, 0.7434], ["O", 0.7194, 0.8531, 0.5223], ["Ta", 0.4792, 0.2406, 0.9033], ["O", 0.6122, 0.1028, 0.7028], ["O", 0.8561, 0.4915, 0.7432], ["O", 0.6038, 0.1129, 0.5277]]}, "definitions": "The barrier for holes is the channel's valence edge less the insulator's, and that for electrons is the insulator's conduction edge less the channel's. By our own rule, the glass's valence edge passes over one filled level for every 20 anions, which in oxides usually puts it 0.2 to 0.7 eV under the highest, and with nitrogen can put it further. Its conduction edge passes over up to as many empty levels that are spread over fewer than ten atoms.", "run_times": ["r²SCAN and HSE06 on the channel's crystal in our DFT code (8 atoms): 44 s on 16 vCPUs (Intel Xeon).", "melt, quench and vibrations of the glass with PET-MAD, 6 runs (100 atoms): 1,555 to 1,980 s each on 4 vCPUs (AMD EPYC).", "r²SCAN relaxation of the glass in our DFT code, 6 runs (100 atoms): 198 to 371 s each on 16 vCPUs (AMD EPYC, Intel Xeon).", "levels of the glass in our DFT code, once with HSE06 and twice with dielectric-dependent PBE0, 6 runs (100 atoms): 230 to 503 s each on 16 vCPUs (AMD EPYC, Intel Xeon).", "melt and quench of the insulator on the channel with PET-MAD, 10 runs (228 atoms): 847 to 4,644 s each on 16 vCPUs (AMD EPYC, Intel Xeon).", "r²SCAN relaxation of the stack in our DFT code, 10 runs (228 atoms): 261 to 422 s each on 16 vCPUs (AMD EPYC, Intel Xeon)."]}